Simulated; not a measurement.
{"formula": "Ni2Cu6Au", "space_group": "R-3m", "property": "orbital make-up of the electronic states", "method": {"name": "r²SCAN, with Löwdin's projections of the states", "program": "our DFT code", "known_error": "In our tests on 61 crystals, our DFT code and VASP agreed within 0.05 eV on a centre and 1 point on a share nine times in ten, but another choice of orbitals often changes a share by 10 to 60% of itself, and typically moves a centre by 0.1 eV, or by 0.3 for an early metal's d and 0.7 for a metal's p."}, "notes": ["Our DFT code projects the states on free atoms' orbitals, made orthogonal by Löwdin's method, and our own script averages over energy, so counts and shares are approximate.", "A shell's centre is the mean energy of the middle 80% of its filled states, over all its element's atoms, and its marks are the means around their 10% and 90% points. Its count includes its share of the bonds, so a formally empty shell has one too.", "Energies are from the Fermi level, and states are counted down to −12 eV. A shell may have gaps between its marks, so its centre is a mean and needn't be a level. Weight in a distant band can pull a mark far out, and the centre too.", "Densities of states are of both spins, and are converged to about 5%, except beside narrow peaks and in dips. Those at the Fermi level are averaged over about 0.1 eV, so beside a steep edge they take in its tail.", "The rest of the states lies in shells that aren't named, such as most elements' outer s, or in no orbital, as between the atoms. Most metals' empty p shells aren't projected on, so their neighbours' counts and shares take in part of that weight.", "These states are calculated without spin–orbit coupling, which would split Au 5d."], "structure": {"cell": {"a": 7.105, "c": 7.438}, "sites": [["Ni", "6c", 0, 0, 0.1575], ["Cu", "18f", 0.3298, 0, 0], ["Au", "3b", 0, 0, 0.5]], "relaxed_in": "r²SCAN", "starting_structure": "a calculated one from the Alexandria database"}, "values": {"filled_shells": {"Ni 3d": {"electrons_per_atom": 9.0, "centre_eV": -1.24, "lower_mark_eV": -3.3, "upper_mark_eV": -0.4}, "Cu 3d": {"electrons_per_atom": 9.8, "centre_eV": -2.87, "lower_mark_eV": -4.4, "upper_mark_eV": -1.5}, "Au 5d": {"electrons_per_atom": 9.7, "centre_eV": -5.26, "lower_mark_eV": -6.3, "upper_mark_eV": -2.2}}, "states_at_the_fermi_level_per_eV_per_atom": 0.41, "mean_states_per_eV_per_atom_in_ranges_from_the_fermi_level": {"−1.5 to 0 eV": 1.39, "−0.3 to 0 eV": 0.48, "0 to 0.3 eV": 0.39, "0 to 1.5 eV": 0.34}, "shares_at_the_fermi_level_percent": {"Ni 3d": 45, "Cu 3d": 17, "Au 5d": 2, "the rest": 36}, "states_at_the_fermi_level_per_eV_per_atom_of_its_element": {"Ni 3d": 0.83, "Cu 3d": 0.11, "Au 5d": 0.076}}, "ground_state": {"method": "r²SCAN", "program": "our DFT code", "energy_above_hull_meV_per_atom": 120, "magnetic_order": "none"}, "notes_on_the_results": {"notes": ["Within 1.5 eV of the Fermi level the density of states, per eV and atom and averaged over about 0.1 eV, is highest (2.79) at −0.60 eV. It stays above half of that from −0.83 to −0.43 eV. Within 1.5 eV of the Fermi level it is lowest (0.27) at +1.15 eV."]}, "run_times": {"this_property": ["Our DFT code, r²SCAN single point with density of states (9 atoms, 8×8×8 k-mesh, 14×14×14 k-mesh for the density of states): 32 s on 16 vCPUs (Intel Xeon)."]}}